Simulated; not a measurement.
{"formula": "Ba2FeS3", "space_group": "Pnma", "property": "altermagnetism and spin splitting", "method": {"name": "r²SCAN+rVV10", "program": "dft", "known_error": "Its classing of a given order agreed with a second analysis for all 137 antiferromagnets in our tests, so it is as sure as the calculated order and structure."}, "notes": ["The remaining notes are on the crystal's structure and ground state.", "r²SCAN's large moments can open a gap in a chalcogenide or pnictide of Fe, Co or Ni that is really a metal, as FeSe is, though a real gap may also be over twice as wide.", "r²SCAN+rVV10 can choose the wrong magnetic order, or give one to a crystal that really has none.", "r²SCAN puts the magnetic metals Cr, Fe and Co too low in energy beside many of their compounds, so this crystal's energy above the hull may be too high."], "values": {"is_altermagnet": false, "largest_spin_moment_within_a_sphere_μB": 3.24, "best_other_order_less_best_altermagnet_meV_per_magnetic_atom": -25}, "structure": {"cell": {"a": 8.638, "b": 4.284, "c": 17.022}, "sites": [["Ba", "4c", 0.0891, 0.25, 0.2093], ["Ba", "4c", 0.2505, 0.25, 0.9527], ["Fe", "4c", 0.1276, 0.25, 0.6338], ["S", "4c", 0.1726, 0.25, 0.7698], ["S", "4c", 0.3648, 0.25, 0.5688], ["S", "4c", 0.4868, 0.25, 0.1054]], "relaxed_in": "r²SCAN+rVV10", "starting_structure": "a calculated one from the Open Quantum Materials Database"}, "ground_state": {"method": "r²SCAN+rVV10", "program": "dft", "energy_above_hull_meV_per_atom": 21, "magnetic_order": "antiferromagnetic"}, "notes_on_the_results": {"notes": ["In the calculated order, spins are opposed in all of the Fe–Fe pairs at 4.28 Å and in half at 5.49 Å. The real crystal's pattern can be another.", "It isn't an altermagnet, since a translation takes one spin's atoms to the other's, which makes the two spins' bands the same at every k-point. Of the orders that were searched, the best altermagnet lies 25 meV per Fe higher. That compares the best order of each sort on the structure and k-points of the search's rougher runs, and so leaves out what each gains by relaxing.", "The remaining notes are on the crystal's structure and ground state.", "Another structure of this formula, one from the Materials Project in space group Pnma too but with its atoms arranged differently, lies 10 meV per atom below the crystal."]}}